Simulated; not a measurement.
{"step": "Al(C2H5)3Br* → Al(C2H5)3* + Br*", "face": "D0₂₃-ZrAl₃(110)", "about": "Part of a network of reactions for the thermal atomic layer deposition of ZrAl3 on itself. The slab was cut from the crystal at rev-vdW-DF2's lattice (a = 4.007, c = 17.296 Å), and is 8.6 Å thick, with its lowest 57% of atoms held and Al outermost. In rev-vdW-DF2 it had the lowest surface energy of 26 endings of 5 low-index faces that aren't polar, each in its smallest cell, at chemical potentials midway between those of the film's equilibria with its two neighbouring solids. In rev-vdW-DF2's tests of this slab with Cl, CO and an adatom, a finer k-mesh than the energies' moved an energy of adsorption by up to 0.03 eV (1.9%), a wider cell (where the site was the same) by 0.01 eV (0.7%), and more held layers by 0.05 eV (3.6%), where the percentages are of those energies' mean size. The film is taken to be this form of the crystal, though it may grow in another, or be amorphous.", "method": "Plane-wave PAW DFT in our DFT code. rev-vdW-DF2 made the structures and vibrations, from starts that learned potentials proposed, and r²SCAN+rVV10, optB88-vdW and RPBE are single points on those structures. optB88-vdW is close kin to rev-vdW-DF2, so their agreement shows little, and RPBE has no dispersion, so it binds large fragments too weakly. A star marks what is adsorbed. Each fragment is alone in its cell on a clean face, where a film that grows is crowded and rough. Energies are electronic, with no zero-point energy unless they say so. The slab is Al66Zr18, with its lowest 48 atoms held, in a cell of 1.47 nm² by 27.5 Å, with a dipole correction. Its k-mesh is 2×2 shifted for structures and 3×3 shifted for energies, which are extrapolated from a Gaussian smearing of 0.2 eV. Each energy had a search for lower electronic states. rev-vdW-DF2's also tested for a magnet, and the other methods have spin only where it found one. Wavenumbers are with the slab held still, so by the reduced mass the stretch of a bond to one of its atoms is too low, by up to about half where that atom is much the lighter. Reactants and products are each at their lowest found, and apart, from runs that aren't among those timed here. For a metal complex that any cycle doses, a whole silane, H2, O2, O3 and N2O, that is only among the forms in which it lands from the gas. Atoms count as bonded within 1.22 times the sum of their covalent radii plus 0.1 Å, and hollows of different stacking aren't told apart.", "search": "The learned potential PET-MAD began 36 scans and 80 guesses with the bonds half made, and refined the lowest, which it also tried at 24 other places. Another learned potential climbed from 32 copies of the lowest tops. DFT tried 3 of the lowest paths, and a lower one may exist. Moves between sites and conformers are taken to be faster than the step. One calculator jumped between all these structures, which is the likely cause of any warning on its trajectory's energy.", "known_errors": ["Against 15 barriers of small molecules on Ru, Rh, Ir and NiAl, derived from measurements (three are those of functionals that match molecular beams, one of them RPBE), the mean absolute error was 0.41 eV (46% of the mean size) in rev-vdW-DF2, 0.50 (55%) in r²SCAN+rVV10, 0.35 (39%) in optB88-vdW and 0.16 (18%) in RPBE. On average rev-vdW-DF2 put the 7 from the gas 0.56 eV (77%) too low, the 5 splittings on the surface 0.29 eV (31%) too low and the 3 recombinations 0.28 eV (22%) too high. In rev-vdW-DF2, 29 differences between them of over 0.2 eV (0.87 on average) were 58% off, and 86% had the right sign. So rev-vdW-DF2 missed our pass mark (0.2 eV and 25%, with differences under 50% off and 85% right in sign). RPBE met it. Trends between faces are barely tested. No measured case had a halogen, a precursor or a large ligand, or was on Mo or a silicide.", "In all 26 whole reactions that were checked against tabulated enthalpies (of metal halides, carbonyls and RuO₄), all four methods put the way from the gaseous precursor to the film too far uphill, by a mean 1.6 to 1.9 eV a molecule (47% to 57% of the mean size). Their spread doesn't show this error, and how it's shared among the steps is unknown.", "A random 162 steps were searched again on PET-MAD alone, about three times as hard and from another seed. In rev-vdW-DF2 its top was over 0.1 eV lower (about 14% of a typical barrier) in 24, and that much higher in 11. Only 10 of the lower ones were converged saddles that lead to the products, and those were at most 0.5 eV lower.", "As a test of the program alone, VASP made r²SCAN+rVV10 single points on the same structures for 1099 steps of smaller fragments without spin. Its barriers differed from our DFT code's by a mean 0.004 eV (0.6% of their mean size), and by at most 0.03."], "outcome": "The top is a saddle that was converged on DFT's forces, with a negative curvature along its mode. DFT relaxations from its two sides gave the structures before and after it. Those could stop at 0.05 eV/Å, so either may be a shelf and no true minimum.", "top_above_the_reactants_eV": {"rev-vdW-DF2": 0.43, "r²SCAN+rVV10": 0.51, "optB88-vdW": 0.41, "RPBE": 0.4, "range": "0.11 eV, 25% of their mean size (0.10 eV without RPBE)"}, "reaction_energy_eV": {"rev-vdW-DF2": -0.59, "r²SCAN+rVV10": -0.69, "optB88-vdW": -0.42, "RPBE": -0.17, "range": "0.52 eV, 111% of their mean size (0.27 eV without RPBE)", "signs": "agree"}, "rates": {"about": "By transition-state theory, at kT/h over the highest in free energy of the top and the two sides, with no tunnelling, diffusion or count of equivalent paths. Where two fragments meet, a constant is per site, and is to be multiplied by both coverages. The adsorbate's atoms vibrate harmonically on a rigid slab, with imaginary modes and those under 50 cm⁻¹ raised to that, which understates the entropy of what is loosely bound.", "°C": [200, 300, 400], "forward": {"rev-vdW-DF2_zero_point_change_to_the_top_eV": 0.0, "rev-vdW-DF2_prefactor_over_the_top_at_300_°C_per_s": "1.6e+13", "log10_rate_constant_per_s": {"rev-vdW-DF2": [8.6, 9.5, 10.0], "r²SCAN+rVV10": [7.8, 8.7, 9.4], "optB88-vdW": [8.9, 9.7, 10.2], "RPBE": [8.9, 9.7, 10.2], "range": [1.1, 1.0, 0.8], "range_without_RPBE": [1.1, 1.0, 0.8]}}, "backward": {"rev-vdW-DF2_zero_point_change_to_the_top_eV": 0.0, "rev-vdW-DF2_prefactor_over_the_top_at_300_°C_per_s": "1.7e+14", "log10_rate_constant_per_s": {"rev-vdW-DF2": [3.4, 5.3, 6.6], "r²SCAN+rVV10": [1.5, 3.7, 5.3], "optB88-vdW": [5.5, 7.0, 8.1], "RPBE": [8.2, 9.2, 10.0], "range": [6.7, 5.5, 4.7], "range_without_RPBE": [4.0, 3.3, 2.8]}}}, "in_rev-vdW-DF2": {"apart": {"Al(C2H5)3Br*": "Br to 1 Al; C to 1 Al", "Al(C2H5)3*": "Al to 2 Al and 1 Zr; C to 1 Al (×2)", "Br*": "Br to 2 Al"}, "along_the_path": {"before": {"eV_against_the_top_on_the_structures_mesh": -0.11, "parting_Al1–Br2_Å": 2.73, "bonded": "Br to 1 Al"}, "top": {"eV_against_the_top_on_the_structures_mesh": 0.0, "parting_Al1–Br2_Å": 3.79, "bonded": "Br to 1 Al"}, "after": {"eV_against_the_top_on_the_structures_mesh": -0.61, "parting_Al1–Br2_Å": 5.64, "bonded": "Al to 2 Al; Br to 2 Al"}}, "at_the_top": {"bonds_to_the_slab_Å": {"Br2–Al(s)": [2.38]}, "own_bonds_Å": {"Al1–C3": 2.02, "C3–C6": 1.54, "Al1–C10": 1.97, "C10–C13": 1.54, "Al1–C17": 1.97, "C17–C20": 1.54}, "bader_charge_e": -0.89, "bader_charges_e": {"Al1": 2.2, "Br2": -0.79, "C3": -0.68, "C6": 0.02, "C10": -0.68, "C13": 0.03, "C17": -0.68, "C20": 0.03}, "work_function_eV": {"clean": 4.21, "with_it": 4.23}, "largest_move_of_a_slab_atom_Å": 0.16, "wavenumbers_cm-1": "28i 18 22 28 35 40 45 51 61 81 87 101 113 156 163 188 190 209 248 277 287 474 546 588 622 625 731 850 889 900 911 928 939 968 978 987 1074 1176 1177 1194 1211 1217 1356 1357 1358 1387 1390 1393 1436 1439 1440 1445 1455 1455 2819 2880 2889 2890 2892 2903 2907 2949 2950 2961 2961 2963 2969 2970 2995", "structure_Å": "Al1 0.00 0.00 3.72; Br2 2.49 2.60 2.52; C3 -1.18 -1.24 2.65; H4 -0.50 -1.81 1.98; H5 -1.86 -0.59 2.05; C6 -1.99 -2.20 3.54; H7 -1.32 -2.83 4.15; H8 -2.63 -2.88 2.95; H9 -2.65 -1.65 4.22; C10 1.69 -0.80 4.35; H11 2.37 0.01 4.66; H12 1.46 -1.36 5.28; C13 2.38 -1.73 3.35; H14 1.73 -2.56 3.03; H15 2.68 -1.19 2.44; H16 3.30 -2.19 3.76; C17 -0.85 1.66 4.36; H18 -0.08 2.34 4.76; H19 -1.48 1.38 5.24; C20 -1.72 2.39 3.32; H21 -2.23 3.27 3.75; H22 -1.11 2.74 2.48; H23 -2.51 1.73 2.91; Al(s) 2.32 2.42 0.15"}}, "run_times": ["a search for a fragment's poses with the learned potential PET-MAD (107 atoms): 1,469 s on 16 vCPUs (AMD EPYC).", "a search for a step's saddles with the learned potential PET-MAD (107 atoms): 3,743 s on 16 vCPUs (Intel Xeon).", "rev-vdW-DF2 search for a saddle and its ends in our DFT code, with the learned potential PET-MAD choosing the steps, 3 runs (107 atoms): 538 to 5,271 s each on 16 vCPUs (AMD EPYC, Intel Xeon).", "rev-vdW-DF2 relaxation of a slab in our DFT code (84 atoms): 34 s on 16 vCPUs (Intel Xeon).", "rev-vdW-DF2 single point on a slab in our DFT code, with a search for lower electronic states, 3 runs (84 to 107 atoms): 20 to 513 s each on 16 vCPUs (AMD EPYC, Intel Xeon).", "r²SCAN+rVV10 single point on a slab in our DFT code, with a search for lower electronic states, 2 runs (84 to 107 atoms): 112 to 1,024 s each on 16 vCPUs (AMD EPYC, Intel Xeon).", "optB88-vdW single point on a slab in our DFT code, with a search for lower electronic states, 2 runs (84 to 107 atoms): 55 to 71 s each on 16 vCPUs (AMD EPYC).", "RPBE single point on a slab in our DFT code, with a search for lower electronic states, 2 runs (84 to 107 atoms): 30 to 85 s each on 16 vCPUs (AMD EPYC, Intel Xeon).", "searches for saddles and their ends with a learned potential, and not DFT (107 atoms): 19 s on one shared H100.", "rev-vdW-DF2 relaxation of a held top in our DFT code, with the learned potential PET-MAD choosing the steps (107 atoms): 63 s on 16 vCPUs (Intel Xeon).", "rev-vdW-DF2 force constants of an adsorbate by finite differences in our DFT code, 4 runs (107 atoms): 513 to 1,136 s each on 16 vCPUs (AMD EPYC, Intel Xeon)."]}